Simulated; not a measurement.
{"formula": "LaCu2Sn", "space_group": "Pmmn", "property": "orbital make-up of the electronic states", "method": {"name": "r²SCAN, with Löwdin's projections of the states", "program": "our DFT code", "known_error": "In our tests on 61 crystals, our DFT code and VASP agreed within 0.05 eV on a centre and 1 point on a share nine times in ten, but another choice of orbitals often changes a share by 10 to 60% of itself, and typically moves a centre by 0.1 eV, or by 0.3 for an early metal's d and 0.7 for a metal's p."}, "notes": ["Our DFT code projects the states on free atoms' orbitals, made orthogonal by Löwdin's method, and our own script averages over energy, so counts and shares are approximate.", "A shell's centre is the mean energy of the middle 80% of its filled states, over all its element's atoms, and its marks are the means around their 10% and 90% points. Its count includes its share of the bonds, so a formally empty shell has one too.", "Energies are from the Fermi level, and states are counted down to −12 eV, or −17 for La 5d, Sn 5s and Sn 5p. A shell may have gaps between its marks, so its centre is a mean and needn't be a level. Weight in a distant band can pull a mark far out, and the centre too.", "Densities of states are of both spins, and are converged to about 5%, except beside narrow peaks and in dips. Those at the Fermi level are averaged over about 0.1 eV, so beside a steep edge they take in its tail.", "The rest of the states lies in shells that aren't named, such as most elements' outer s, or in no orbital, as between the atoms. Most metals' empty p shells aren't projected on, so their neighbours' counts and shares take in part of that weight.", "The d shell of La is wide enough to take in part of the neighbours' states, so its weight in the filled states and at the Fermi level can be too high.", "The f shell of La is empty in the free atom, so its count is mixed in from other states, and its weight in the filled states and at the Fermi level depends much on the projection.", "These states are calculated without spin–orbit coupling, which would split Sn 5p."], "structure": {"origin_choice": 2, "cell": {"a": 4.406, "b": 6.764, "c": 5.639}, "sites": [["La", "2a", 0.25, 0.25, 0.146], ["Cu", "4e", 0.25, 0.0353, 0.6244], ["Sn", "2b", 0.25, 0.75, 0.2996]], "relaxed_in": "r²SCAN", "starting_structure": "a calculated one from the Alexandria database"}, "values": {"filled_shells": {"La 5d": {"electrons_per_atom": 2.3, "centre_eV": -2.14, "lower_mark_eV": -6.1, "upper_mark_eV": -0.2}, "La 4f": {"electrons_per_atom": 0.2, "centre_eV": -1.9, "lower_mark_eV": -4.4, "upper_mark_eV": -0.2}, "Cu 3d": {"electrons_per_atom": 9.7, "centre_eV": -3.28, "lower_mark_eV": -4.1, "upper_mark_eV": -2.5}, "Sn 5s": {"electrons_per_atom": 1.4, "centre_eV": -7.98, "lower_mark_eV": -9.2, "upper_mark_eV": -3.3}, "Sn 5p": {"electrons_per_atom": 3.2, "centre_eV": -2.88, "lower_mark_eV": -5.3, "upper_mark_eV": -0.8}}, "states_at_the_fermi_level_per_eV_per_atom": 0.43, "mean_states_per_eV_per_atom_in_ranges_from_the_fermi_level": {"−1.5 to 0 eV": 0.53, "−0.3 to 0 eV": 0.45, "0 to 0.3 eV": 0.46, "0 to 1.5 eV": 0.49}, "shares_at_the_fermi_level_percent": {"La 5d": 53, "Sn 5p": 16, "Cu 3d": 8, "La 4f": 5, "Sn 5s": 1, "the rest": 17}, "states_at_the_fermi_level_per_eV_per_atom_of_its_element": {"La 5d": 0.92, "La 4f": 0.08, "Cu 3d": 0.069, "Sn 5s": 0.02, "Sn 5p": 0.27}}, "ground_state": {"method": "r²SCAN", "program": "our DFT code", "energy_above_hull_meV_per_atom": 91, "magnetic_order": "none"}, "notes_on_the_results": {"notes": ["Within 1.5 eV of the Fermi level the density of states, per eV and atom and averaged over about 0.1 eV, is highest (0.75) at +0.80 eV. It stays above half of that from −0.33 to +1.18 eV. Within 1.5 eV of the Fermi level it is lowest (0.25) at +1.45 eV."]}, "run_times": {"this_property": ["Our DFT code, r²SCAN single point with density of states (8 atoms, 336 k-points, 1,800-point k-mesh for the density of states): 31 s on 16 vCPUs (AMD EPYC)."]}}